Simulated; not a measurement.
{"formula": "Ba2IrO4", "space_group": "I4/mmm", "property": "thermal expansion", "method": {"name": "harmonic phonons by finite displacements in r²SCAN", "program": "Our DFT code for the forces and phonopy 4.13 for the interpolation, with our own scripts for the force constants and sums", "known_error": "In our tests of r²SCAN, 11 of 136 crystals with a measured structure had an imaginary mode, and in 7 crystals whose lowest mode was at 20i to 73i cm⁻¹, VASP's lay within 9 cm⁻¹ of it."}, "notes": ["The electrons are smeared by 0.15 eV, which weakens any anomaly that comes from the Fermi surface.", "The k-points can move a metal's low modes far: in our tests a denser mesh raised one by half in one metal, and made a large imaginary one real in another.", "The spectrum is that of this magnetic state, and weak moments that the real metal lacks could hide an instability.", "Wavevectors q are in the reciprocal axes of the conventional cell.", "The values leave out spin–orbit coupling.", "The remaining notes are on the crystal's structure and ground state.", "Without a U, r²SCAN can turn an insulating oxide or halide with moments into a metal.", "The magnetic orders were compared without spin–orbit coupling, which is strong on Ir, and can change which is lowest.", "r²SCAN can give a metal moments that are too large, or that the real one lacks, and can choose the wrong order."], "caution": "Some of these results are doubtful; see the notes after them.", "structure": {"cell": {"a": 4.011, "c": 13.372}, "sites": [["Ba", "4e", 0, 0, 0.3546], ["Ir", "2a", 0, 0, 0], ["O", "4c", 0, 0.5, 0], ["O", "4e", 0, 0, 0.1544]], "relaxed_in": "r²SCAN", "starting_structure": "a calculated one from the Materials Project"}, "values": {"mean_linear_expansion_at_300_K_1e-6_per_K": null}, "ground_state": {"method": "r²SCAN", "program": "our DFT code", "energy_above_hull_meV_per_atom": 14, "magnetic_order": "ferromagnetic", "kind_of_order_is_decided_in_this_method": false}, "notes_on_the_results": {"notes": ["No expansion was calculated, since the quasi-harmonic approximation needs every phonon to be real.", "The imaginary modes weren't calculated again with more k-points, although too few can make one where the bands are steep.", "There are imaginary modes at 1 of the 4 wavevectors that were calculated. The lowest calculated mode is 103i cm⁻¹ at q = (1/2, 1/2, 0). It has 100% of its kinetic energy on O, and moves the atoms mostly perpendicular to c. O moves furthest. So in r²SCAN the crystal would distort at 0 K, but that functional can invent such a mode in a magnetic metal. In our test it gave a stable ferromagnet (hcp Co) a mode of about 250i cm⁻¹ in two codes, where PBEsol has a real one at 266 cm⁻¹.", "The remaining notes are on the crystal's structure and ground state.", "The magnetic order is undecided, since the lowest states are too close to rank with confidence.", "Spin–orbit coupling takes the ground state's largest spin moment from 0.41 to 0.21 μB."]}, "run_times": {"this_property": ["Our DFT code, r²SCAN single point (7 atoms, 800 k-points, spin-polarised): 32 s on 4 vCPUs (AMD EPYC).", "Our DFT code, r²SCAN single point, 24 runs (spin-polarised): from 27 s (7 atoms, 800 k-points) to 70 s (14 atoms, 400 k-points) on 16 vCPUs, summing to 19 min.", "phonopy, phonon spectrum and thermal properties from given force constants (7 atoms): 2 s on 4 vCPUs (Intel Xeon).", "phonopy, phonon density of states from given force constants (7 atoms): 1 s on 4 vCPUs (AMD EPYC).", "Together these used 5.1 vCPU-hours."]}}